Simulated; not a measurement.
{"formula": "Sr3CoRu2O9", "space_group": "P-3m1", "property": "Bader charges", "method": {"name": "r²SCAN+U (U = 2.3 eV on Co), with Bader's analysis of the density", "program": "our DFT code", "known_error": "In our tests on over 100 crystals, our DFT code's and VASP's mean charges of an element differed by 0.01 e in the median, and by about 0.3 e at most, in perchlorates, where our DFT code's match a calculation with all the electrons."}, "notes": ["A Bader charge is not an oxidation state: in a salt it's usually smaller, and in an alloy it also counts how the atoms share the space.", "Our own script averages the atoms' charges, and gives any maximum of the density on a bond between two like atoms of a non-metal or metalloid to those atoms.", "The remaining notes are on the crystal's structure and ground state.", "r²SCAN+U can choose the wrong magnetic order, or give one to a crystal that really has none."], "caution": "The crystal's structure or ground state is in some doubt; see the notes after the results.", "structure": {"cell": {"a": 5.566, "c": 6.826}, "sites": [["Sr", "1a", 0, 0, 0], ["Sr", "2d", "1/3", "2/3", 0.3393], ["Co", "1b", 0, 0, 0.5], ["Ru", "2d", "1/3", "2/3", 0.8303], ["O", "3e", 0.5, 0, 0], ["O", "6i", 0.171, 0.829, 0.6729]], "relaxed_in": "r²SCAN+U (U = 2.3 eV on Co)", "starting_structure": "a calculated one from the Alexandria database"}, "values": {"mean_charges_e": {"Sr": 1.65, "Co": 1.51, "Ru": 2.1, "O": -1.18}, "mean_basin_volumes_Å3": {"Sr": 15.8, "Co": 8.1, "Ru": 9.4, "O": 12.1}}, "ground_state": {"method": "r²SCAN+U", "program": "our DFT code", "energy_above_hull_meV_per_atom": 0, "magnetic_order": "antiferromagnetic"}, "notes_on_the_results": {"notes": ["The remaining notes are on the crystal's structure and ground state.", "The crystal has moments on Ru, which has no U, and in our tests on such compounds the gap in r²SCAN+U was typically a third of HSE06's.", "The ground state leaves out spin–orbit coupling, which is strong on Ru, and can change or remove the moments, and with them the order and any gap."]}, "run_times": {"this_property": ["Our DFT code, r²SCAN+U single point with Bader charges (30 atoms, 120 k-points, spin-polarised): 30 s on 16 vCPUs (AMD EPYC)."]}}